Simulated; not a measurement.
{"formula": "ZrTi4Co", "space_group": "C2/m", "property": "relaxed structure and formation energy", "method": {"name": "r²SCAN", "program": "dft", "known_error": "On magnetic metals in our tests, it missed measured formation enthalpies by 0.08 eV per atom and volumes by 2% on average. Its competing phases and elements may have used any of our builds. Put on one zero, their energies agreed within 0.13 meV per atom in nine of ten, but about one magnetic run in fifty ended in another state."}, "notes": ["A learned potential took the relaxation's first steps, and DFT finished it. No distortion of lower symmetry was looked for, except any that an order of spins or orbitals brings, so the crystal may be unstable against one.", "The hull is built from a list of measured and predicted phases of these elements, in the same method. Most of those were relaxed by a learned potential and then loosely by DFT, which in a few left the potential's cell as it was.", "In our tests the cohesive energies of 22 transition metals missed by 0.4 eV per atom on average, and a compound carries its elements' errors in proportion.", "The states at the Fermi level are averaged over about 0.1 eV.", "A label such as Ti1 counts that element's sites, in the structure's order.", "The formation energy is relative to ω-Zr (lower in r²SCAN than its usual form), ω-Ti (lower in r²SCAN than its usual form) and ferromagnetic fcc Co (lower in r²SCAN than its usual form).", "Our list of phases has no other structure of this formula, so none was compared.", "r²SCAN puts the magnetic metals Cr, Fe and Co too low in energy beside many of their compounds, so one that has been made can seem unstable, most of all where that element is among its competing phases. In our tests, the formation energies of CoSb, Co₂P, Zr₂Co, HfCo₂, FeGe, FeSi and Cr₃Si lay about 0.1 to 0.2 eV per atom above measured ones, but those of Pt's alloys with Cr or Fe (CrPt₃, FePt, FePt₃ and Fe₃Pt) lay about as far below.", "r²SCAN can give a metal moments that are too large, or that the real one lacks, and can choose the wrong order."], "structure": {"cell": {"a": 9.685, "b": 4.459, "c": 5.519, "beta": 121.4}, "sites": [["Zr", "2a", 0, 0, 0], ["Ti", "4i", 0.2895, 0, 0.6526], ["Ti", "4i", 0.3506, 0, 0.1968], ["Co", "2c", 0, 0, 0.5]], "relaxed_in": "r²SCAN", "before_relaxation": {"source": "a calculated one from the Alexandria database", "space_group": "C2/m", "cell": {"a": 9.614, "b": 4.498, "c": 5.515, "beta": 122.3}, "sites": [["Zr", "2a", 0, 0, 0], ["Ti", "4i", 0.292, 0, 0.6592], ["Ti", "4i", 0.3492, 0, 0.1935], ["Co", "2c", 0, 0, 0.5]]}}, "values": {"formation_energy_eV_per_atom": -0.059, "energy_above_hull_meV_per_atom": 77, "cohesive_energy_eV_per_atom": 4.92, "band_gap_eV": 0.0, "states_at_fermi_level_per_eV_per_atom": 0.85, "unenhanced_sommerfeld_coefficient_mJ_per_K2_per_mol_of_atoms": 1.99, "density_g_per_cm3": 5.58, "volume_Å3_per_atom": 16.95, "magnetic_order": "antiferromagnetic", "kind_of_order_is_decided_in_this_method": true, "net_moment_μB_per_formula_unit": 0.0, "dimensions_of_bonding": 3, "is_polar": false, "nearest_neighbours_Å": {"Ti–Co": 2.47, "Zr–Co": 2.76}, "neighbours": {"Zr": "2 Co at 2.76 Å and 12 Ti at 2.95 to 3.21 Å", "Ti1": "1 Co at 2.47 Å, 7 Ti at 2.66 to 3.13 Å and 3 Zr (2 at 2.95 and 1 at 3.21 Å)", "Ti2": "2 Co at 2.71 Å, 8 Ti at 2.74 to 3.13 Å and 3 Zr (1 at 2.98 and 2 at 3.14 Å)", "Co": "6 Ti (2 at 2.47 and 4 at 2.71 Å) and 2 Zr at 2.76 Å"}, "lowest_mixture_of_other_formulas": [{"formula": "Ti", "share_of_atoms": 0.5}, {"formula": "TiCo", "space_group": "Pm-3m", "share_of_atoms": 0.333, "formation_energy_eV_per_atom": -0.408, "structure_is_from": "the Materials Project"}, {"formula": "Zr", "share_of_atoms": 0.167}], "energy_above_that_mixture_meV_per_atom": 77}, "run_times": {"relaxation_and_ground_state": ["The learned potential PET-OMat, first guess at the structure, which DFT may not use (6 atoms): 11 s on 4 vCPUs (AMD EPYC).", "r²SCAN single point, 6 runs (6 atoms): from 6 s (5×5×5 k-mesh, spin-polarised) to 14 s (480 k-points, spin-polarised, light settings) on 4 vCPUs (AMD EPYC), summing to 69 s.", "r²SCAN single point, 11 runs (spin-polarised): from 13 s (6 atoms, 576 k-points, light settings) to 1.9 min (12 atoms, 288 k-points, light settings) on 16 vCPUs (Intel Xeon), summing to 6.7 min.", "r²SCAN relaxation, 2 runs (spin-polarised, 6 steps): 31 s (6 atoms, 400 k-points) and 68 s (12 atoms, 200 k-points) on 16 vCPUs (Intel Xeon).", "r²SCAN single point with band energies (12 atoms, 480 k-points, bands at 282 k-points, spin-polarised): 85 s on 16 vCPUs (Intel Xeon).", "Together these used 2.7 vCPU-hours."]}}